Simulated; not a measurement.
{"formula": "KCu2H3P2O8F2", "space_group": "C2/m", "property": "a calculation that gave no result", "of": {"calculation": "magnetocrystalline anisotropy", "settings": {"functional": "r2SCAN", "self-consistent": false}}, "method": {"name": "magnetocrystalline anisotropy, for the crystal as relaxed in r²SCAN+U (U = 3 eV on Cu)", "program": "dft"}, "notes": ["The remaining notes are on the crystal's structure and ground state.", "In our tests on ten oxides and oxychlorides of divalent Cu, the gap in r²SCAN with a U missed measured ones by 0.4 eV on average, and was from 1.0 too narrow to 0.4 too wide.", "r²SCAN+U can choose the wrong magnetic order, or give one to a crystal that really has none."], "caution": "The crystal's structure or ground state is in some doubt; see the notes after the results.", "structure": {"cell": {"a": 9.064, "b": 6.356, "c": 7.802, "beta": 118.01}, "sites": [["K", "2a", 0, 0, 0], ["Cu", "4f", 0.25, 0.25, 0.5], ["H", "2c", 0, 0, 0.5], ["H", "4i", 0.1959, 0, 0.7084], ["P", "4i", 0.4347, 0, 0.2394], ["O", "4i", 0.1509, 0, 0.5688], ["O", "4i", 0.3129, 0, 0.3196], ["O", "8j", 0.0349, 0.299, 0.2715], ["F", "4i", 0.317, 0, 0.0083]], "relaxed_in": "r²SCAN+U (U = 3 eV on Cu)", "starting_structure": "a calculated one from the Materials Project"}, "ground_state": {"method": "r²SCAN+U", "program": "dft", "energy_above_hull_meV_per_atom": 2, "magnetic_order": "antiferromagnetic", "kind_of_order_is_decided_in_this_method": false}, "notes_on_the_results": {"notes": ["The anisotropy is not settled, since second variation couldn't be solved, and self-consistent runs alone aren't made for an order of so low a symmetry. The finest k-mesh has 48 points, with a smearing of 0.05 eV.", "The remaining notes are on the crystal's structure and ground state.", "The magnetic order is undecided, since the lowest states are too close to rank with confidence.", "The gap depends on the order: in r²SCAN+U and on the same k-points, another state, with a net moment of 2.0 μB per formula unit, has a gap that is 0.27 eV narrower."]}, "run_times": {"this_calculation": ["r²SCAN single point with force-theorem magnetic anisotropy, stopped by an error (18 atoms, 48 k-points, spin-polarised): 26 s on 16 vCPUs (AMD EPYC).", "r²SCAN single point (18 atoms, 48 k-points, spin-polarised): 14 s on 16 vCPUs (AMD EPYC).", "pymatgen, Ewald sums of magnetic dipoles: 1 s on 4 vCPUs (AMD EPYC).", "Together these used 11 vCPU-minutes."]}}